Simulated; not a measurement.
{"formula": "Mg4(CN2)N2", "space_group": "Pnma", "property": "phonon spectrum", "method": {"name": "harmonic phonons by finite displacements in r²SCAN", "program": "Our DFT code for the forces and phonopy 4.13 for the interpolation, with our own scripts for the force constants and sums", "known_error": "In our tests of r²SCAN, 11 of 136 crystals with a measured structure had an imaginary mode, and in 7 crystals whose lowest mode was at 20i to 73i cm⁻¹, VASP's lay within 9 cm⁻¹ of it."}, "notes": ["The force constants are from frozen waves at 12 distinct wavevectors, on a superlattice that is at least 12 Å across.", "The LO–TO splitting is from Born charges and ε∞ found by perturbation theory in our DFT code with r²SCAN.", "The optical frequencies at Γ are without the shift of the longitudinal modes.", "The zone's boundary is listed only where a wave doubles the cell.", "The dispersion's lines are in the reciprocal axes of the conventional cell, and run from Γ up to the wave that doubles the primitive cell. A point with * is interpolated, which is least sure for the lowest branches, and can make a real mode imaginary. At ζ = 0 the longitudinal modes have their shift for that direction. Only the lowest and the highest modes are listed, and … stands for the rest.", "A negative frequency is an imaginary one.", "Wavevectors q are in the reciprocal axes of the conventional cell.", "The remaining notes are on the crystal's structure and ground state.", "The gap in r²SCAN is typically 20 to 30% too narrow, by our tests."], "caution": "Some of these results are doubtful; see the notes after them.", "values": {"has_imaginary_modes": true, "most_imaginary_frequency_cm-1": -86, "most_imaginary_at": "Γ", "highest_frequency_cm-1": 2159, "optical_frequencies_at_gamma_cm-1": [-86, -78, -77, -73, 85, 113, 114, 121, 129, 132, 134, 138, 141, 149, 150, 152, 157, 160, 176, 204, 206, 206, 208, 221, 229, 230, 234, 242, 244, 251, 252, 254, 255, 260, 261, 266, 267, 268, 269, 273, 277, 278, 279, 280, 282, 283, 298, 319, 325, 329, 332, 339, 352, 373, 374, 384, 388, 394, 397, 418, 425, 428, 430, 439, 461, 475, 483, 487, 512, 519, 523, 524, 525, 525, 536, 537, 542, 544, 545, 549, 575, 577, 584, 587, 587, 592, 608, 628, 641, 652, 652, 654, 654, 664, 668, 674, 675, 1290, 1291, 1292, 1292, 2078, 2094, 2118, 2119], "highest_longitudinal_frequency_at_gamma_cm-1": 2159, "frequencies_at_zone_boundary_cm-1": {"q = (1/2, 0, 0)": [-82, -82, -75, -75, 72, 72, 75, 75, 126, 126, 128, 128, 129, 129, 136, 136, 146, 146, 158, 158, 178, 178, 200, 200, 203, 203, 218, 218, 232, 232, 239, 239, 243, 243, 259, 259, 262, 262, 265, 265, 266, 266, 279, 279, 281, 281, 284, 284, 301, 301, 309, 309, 335, 335, 346, 346, 379, 379, 394, 394, 401, 401, 418, 418, 435, 435, 453, 453, 483, 483, 506, 506, 517, 517, 524, 524, 524, 524, 536, 536, 545, 545, 567, 567, 580, 580, 606, 606, 612, 612, 652, 652, 653, 653, 654, 654, 670, 670, 681, 681, 1290, 1290, 1292, 1292, 2082, 2082, 2145, 2145], "q = (0, 0, 1/2)": [-82, -82, -75, -75, 56, 56, 60, 60, 102, 102, 124, 124, 136, 136, 142, 142, 144, 144, 153, 153, 175, 175, 196, 196, 208, 208, 223, 223, 230, 230, 245, 245, 246, 246, 255, 255, 258, 258, 266, 266, 275, 275, 280, 280, 281, 281, 293, 293, 300, 300, 312, 312, 331, 331, 356, 356, 378, 378, 393, 393, 396, 396, 405, 405, 430, 430, 462, 462, 488, 488, 514, 514, 524, 524, 525, 525, 536, 536, 545, 545, 550, 550, 559, 559, 584, 584, 591, 591, 608, 608, 646, 646, 652, 652, 654, 654, 667, 667, 674, 674, 1290, 1290, 1292, 1292, 2084, 2084, 2131, 2131], "q = (1/2, 0, 1/2)": [-80, -80, -76, -76, 75, 75, 89, 89, 111, 111, 113, 113, 135, 135, 141, 141, 154, 154, 169, 169, 184, 184, 196, 196, 202, 202, 204, 204, 228, 228, 235, 235, 238, 238, 258, 258, 263, 263, 266, 266, 268, 268, 278, 278, 280, 280, 280, 280, 298, 298, 319, 319, 344, 344, 353, 353, 380, 380, 386, 386, 404, 404, 416, 416, 431, 431, 453, 453, 485, 485, 506, 506, 524, 524, 524, 524, 524, 524, 536, 536, 545, 545, 565, 565, 584, 584, 596, 596, 615, 615, 652, 652, 654, 654, 659, 659, 668, 668, 673, 673, 1290, 1290, 1292, 1292, 2081, 2081, 2144, 2144], "q = (0, 1/2, 1/2)": [148, 148, 151, 151, 168, 168, 196, 196, 208, 208, 212, 212, 219, 219, 224, 224, 228, 228, 231, 231, 240, 240, 250, 250, 255, 255, 255, 255, 267, 267, 275, 275, 276, 276, 290, 290, 293, 293, 301, 301, 304, 304, 311, 311, 329, 329, 351, 351, 365, 365, 366, 366, 367, 367, 377, 377, 387, 387, 390, 390, 402, 402, 417, 417, 419, 419, 436, 436, 452, 452, 459, 459, 479, 479, 491, 491, 526, 526, 530, 530, 540, 540, 542, 542, 629, 629, 630, 630, 640, 640, 640, 640, 656, 656, 659, 659, 681, 681, 681, 681, 1288, 1288, 1288, 1288, 2023, 2023, 2025, 2025], "q = (0, 1/2, 0)": [149, 149, 153, 153, 166, 166, 195, 195, 207, 207, 210, 210, 217, 217, 218, 218, 232, 232, 233, 233, 240, 240, 250, 250, 254, 254, 262, 262, 268, 268, 269, 269, 279, 279, 288, 288, 298, 298, 298, 298, 311, 311, 313, 313, 335, 335, 345, 345, 355, 355, 360, 360, 375, 375, 378, 378, 385, 385, 393, 393, 401, 401, 403, 403, 426, 426, 440, 440, 452, 452, 461, 461, 479, 479, 489, 489, 526, 526, 530, 530, 540, 540, 542, 542, 629, 629, 632, 632, 633, 633, 643, 643, 656, 656, 658, 658, 681, 681, 681, 681, 1288, 1288, 1288, 1288, 2023, 2023, 2025, 2025], "q = (1/2, 1/2, 1/2)": [154, 154, 154, 154, 174, 174, 174, 174, 209, 209, 209, 209, 224, 224, 224, 224, 232, 232, 232, 232, 243, 243, 243, 243, 256, 256, 256, 256, 268, 268, 268, 268, 284, 284, 284, 284, 301, 301, 301, 301, 312, 312, 312, 312, 336, 336, 336, 336, 353, 353, 353, 353, 374, 374, 374, 374, 388, 388, 388, 388, 415, 415, 415, 415, 428, 428, 428, 428, 457, 457, 457, 457, 485, 485, 485, 485, 528, 528, 528, 528, 541, 541, 541, 541, 631, 631, 631, 631, 638, 638, 638, 638, 657, 657, 657, 657, 681, 681, 681, 681, 1288, 1288, 1288, 1288, 2023, 2023, 2023, 2023], "q = (1/2, 1/2, 0)": [154, 154, 154, 154, 175, 175, 175, 175, 204, 204, 204, 204, 221, 221, 221, 221, 232, 232, 232, 232, 245, 245, 245, 245, 255, 255, 255, 255, 273, 273, 273, 273, 280, 280, 280, 280, 308, 308, 308, 308, 318, 318, 318, 318, 327, 327, 327, 327, 347, 347, 347, 347, 379, 379, 379, 379, 390, 390, 390, 390, 406, 406, 406, 406, 434, 434, 434, 434, 457, 457, 457, 457, 485, 485, 485, 485, 528, 528, 528, 528, 541, 541, 541, 541, 631, 631, 631, 631, 639, 639, 639, 639, 657, 657, 657, 657, 681, 681, 681, 681, 1288, 1288, 1288, 1288, 2023, 2023, 2023, 2023]}, "dispersion_cm-1": {"(ζ, 0, 0)": {"ζ = 0": [-86, -78, -77, -73, 0, 0, 0, 85, 113, 114, 121, 129, 134, 135, 138, 141, 149, "…", 1292, 2078, 2094, 2118, 2159], "ζ = 1/4*": [-85, -79, -76, -74, 37, 38, 76, 99, 106, 115, 117, 124, 128, 135, 137, "…", 1292, 2079, 2088, 2129, 2155], "ζ = 1/2": [-82, -82, -75, -75, 72, 72, 75, 75, 126, 126, 128, 128, 129, 129, 136, 136, 146, 146, 158, 158, 178, 178, 200, 200, 203, 203, 218, 218, 232, 232, "…", 681, 681, 1290, 1290, 1292, 1292, 2082, 2082, 2145, 2145]}, "(0, ζ, 0)": {"ζ = 0": [-78, -77, -73, -50, 0, 0, 0, 85, 113, 114, 121, 129, 132, 134, 141, 149, 150, "…", 1292, 2078, 2094, 2118, 2119], "ζ = 1/4": [98, 112, 118, 146, 147, 148, 155, 162, 163, 180, 184, 186, 191, 197, 198, "…", 1290, 2046, 2051, 2070, 2071], "ζ = 1/2": [149, 149, 153, 153, 166, 166, 195, 195, 207, 207, 210, 210, 217, 217, 218, 218, 232, 232, 233, 233, 240, 240, 250, 250, 254, 254, 262, 262, 268, 268, "…", 681, 681, 1288, 1288, 1288, 1288, 2023, 2023, 2025, 2025]}, "(0, 0, ζ)": {"ζ = 0": [-86, -78, -77, -73, 0, 0, 0, 85, 113, 114, 121, 129, 132, 134, 138, 144, 149, "…", 1292, 2078, 2094, 2119, 2139], "ζ = 1/4*": [-85, -79, -76, -73, 30, 30, 51, 78, 89, 121, 127, 131, 134, 135, 137, "…", 1292, 2080, 2091, 2123, 2137], "ζ = 1/2": [-82, -82, -75, -75, 56, 56, 60, 60, 102, 102, 124, 124, 136, 136, 142, 142, 144, 144, 153, 153, 175, 175, 196, 196, 208, 208, 223, 223, 230, 230, "…", 674, 674, 1290, 1290, 1292, 1292, 2084, 2084, 2131, 2131]}}, "density_of_states": {"bin_width_cm-1": 200, "percent_of_modes": [14, 43, 22, 13, 0, 0, 4, 0, 0, 0, 4], "percent_imaginary": 0.5}, "mean_frequency_cm-1": null, "zero_point_energy_meV_per_atom": null, "vibrational_entropy_J_per_K_mol_atoms": null, "isochoric_heat_capacity_J_per_K_mol_atoms": null}, "structure": {"cell": {"a": 10.144, "b": 3.172, "c": 12.455}, "sites": [["Mg", "4c", 0.1062, 0.25, 0.0495], ["Mg", "4c", 0.1451, 0.25, 0.6376], ["Mg", "4c", 0.3641, 0.25, 0.3405], ["Mg", "4c", 0.3834, 0.25, 0.7377], ["C", "4c", 0.1186, 0.25, 0.4255], ["N", "4c", 0.0181, 0.25, 0.3697], ["N", "4c", 0.0193, 0.25, 0.8871], ["N", "4c", 0.2216, 0.25, 0.4768], ["N", "4c", 0.2438, 0.25, 0.2022]], "relaxed_in": "r²SCAN", "starting_structure": "a calculated one from the Alexandria database"}, "ground_state": {"method": "r²SCAN", "program": "our DFT code", "energy_above_hull_meV_per_atom": 77, "magnetic_order": "none"}, "notes_on_the_results": {"notes": ["There are imaginary modes at 4 of the 12 wavevectors that were calculated. The lowest calculated mode is 86i cm⁻¹ at Γ. It has 75% of its kinetic energy on N, 14% on C and 11% on Mg, and moves the atoms mostly along b. N moves furthest. So the crystal would distort at 0 K, unless zero-point motion prevents it. Heat can make such a structure stable, which harmonic phonons can't show.", "The sums over the modes don't count as values, since they need every mode to be real. With every imaginary mode, which is 0.5% of all, taken as a real one of the same size, the sums over the zone give a mean frequency of 466 cm⁻¹, a zero-point energy of 86.6 meV per atom, and at 298 K an entropy of 15.8 and a heat capacity of 17.6 J/(K·mol of atoms). The lowest gap in the spectrum runs from 707 to 1288 cm⁻¹."]}, "run_times": {"this_property": ["Our DFT code, r²SCAN single point, 205 runs: from 12 s (36 atoms, 64 k-points) to 3.7 min (144 atoms, 16 k-points) on 16 vCPUs, summing to 3.7 h.", "Our DFT code, r²SCAN DFPT permittivity and Born charges with their ground state (36 atoms, 60 k-points, further k-points of its own for the field's response): 63 s on 16 vCPUs (AMD EPYC).", "phonopy, phonon spectrum and thermal properties from given force constants (36 atoms): 11 s on 4 vCPUs (AMD EPYC).", "phonopy, phonon density of states from given force constants (36 atoms): 4 s on 4 vCPUs (AMD EPYC).", "phonopy, phonon dispersion from given force constants (36 atoms): 3 s on 4 vCPUs (AMD EPYC).", "Together these used 59 vCPU-hours."]}}